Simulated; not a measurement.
{"formula": "Cs2ZnGe3S8", "space_group": "P2_1/c", "property": "relaxed structure and ground state", "method": {"name": "r²SCAN+D4", "program": "dft", "in_general": "The crystal is relaxed with density functional theory in a plane-wave PAW code, using r²SCAN+D4, with spin. That is r²SCAN, a meta-GGA functional, with the D4 correction for dispersion forces. DFT starts from a learned potential's guess (PET-MAD or PET-OMat) where that lies near the starting structure, and from the starting structure too where the guess goes far. A few collinear magnetic orders are tried wherever a moment survives, and the relaxation keeps the starting symmetry unless such an order lowers it. All this is at 0 K, for perfectly ordered crystals, without zero-point energy, spin–orbit coupling or a Hubbard U. D4 adds an attraction between pairs of atoms, whose strength goes by their elements, their numbers of neighbours and their estimated charges, and a term for triples. For many elements the pairs' strength can change abruptly with the number of neighbours, which put steps of up to 40 meV per atom in the energies of their measured crystals as we scaled the cells. Such steps turned up with Be, Na, Mg, K, Ca, Cr, Mn, Fe, Co, Ni, Rb, Sr, Tc, Ru, Pd, In, Sn, Cs, Ba, Eu, Re, Os, Tl and Pb, though seldom with some of them. Smaller ones, of up to about 7 meV per atom, also turned up with some of the other elements, most often Mo and W."}, "notes": ["The dispersion term of r²SCAN+D4 can change abruptly with an atom's number of neighbours. As we scaled measured crystals' cells, this put steps of up to 5 meV per atom in the energies of some with Cs. We didn't check this crystal or its elements' references for such a step. One could make its cell and energy wrong."], "values": {"volume_Å3_per_atom": 27.71, "density_g_per_cm3": 3.45, "formation_energy_eV_per_atom": -0.856, "band_gap_eV": 2.5, "least_direct_gap_eV": 2.53, "magnetic_order": "none"}, "structure": {"cell": {"a": 7.277, "b": 17.006, "c": 15.377, "beta": 125.37}, "sites": [["Cs", "4e", 0.1753, 0.0603, 0.3932], ["Cs", "4e", 0.219, 0.6523, 0.4436], ["Zn", "4e", 0.1966, 0.1454, 0.7367], ["Ge", "4e", 0.3123, 0.6461, 0.7703], ["Ge", "4e", 0.4694, 0.0223, 0.1985], ["Ge", "4e", 0.4747, 0.6851, 0.2083], ["S", "4e", 0.1977, 0.6447, 0.8738], ["S", "4e", 0.1608, 0.5431, 0.6534], ["S", "4e", 0.162, 0.7509, 0.1549], ["S", "4e", 0.3244, 0.0321, 0.8441], ["S", "4e", 0.3144, 0.2368, 0.3333], ["S", "4e", 0.3506, 0.1417, 0.1222], ["S", "4e", 0.3493, 0.5653, 0.1313], ["S", "4e", 0.3206, 0.1473, 0.6277]], "relaxed_in": "r²SCAN+D4", "starting_structure": "a calculated one from the Open Quantum Materials Database", "before_relaxation": {"space_group": "P2_1/c", "cell": {"a": 7.311, "b": 17.079, "c": 14.728, "beta": 116.02}, "sites": [["Cs", "4e", 0.1329, 0.0613, 0.3893], ["Cs", "4e", 0.2206, 0.6509, 0.4546], ["Zn", "4e", 0.2406, 0.1464, 0.743], ["Ge", "4e", 0.2767, 0.6491, 0.7772], ["Ge", "4e", 0.4628, 0.0204, 0.2021], ["Ge", "4e", 0.4766, 0.6847, 0.2061], ["S", "4e", 0.1095, 0.6475, 0.8701], ["S", "4e", 0.1696, 0.5441, 0.6673], ["S", "4e", 0.1764, 0.7418, 0.175], ["S", "4e", 0.3317, 0.0344, 0.8494], ["S", "4e", 0.3411, 0.2457, 0.3546], ["S", "4e", 0.3617, 0.1408, 0.1315], ["S", "4e", 0.3883, 0.5632, 0.1346], ["S", "4e", 0.3928, 0.149, 0.6312]]}}, "notes_on_the_results": {"notes": ["Relaxed Cs₂ZnGe₃S₈: space group P2_1/c, 56 atoms in the primitive cell, 27.71 Å³ per atom, 3.45 g/cm³", "Neighbours: Cs1 has 10 S at 3.45 to 4.10 Å. Cs2 has 10 S at 3.59 to 4.02 Å [1 more S at 4.53 Å]. Zn has 4 S (1 at 2.32, 2 at 2.34 and 1 at 2.35 Å) [ZnS₄ tetrahedron, angles 107 to 114°]. Ge1, Ge2 and Ge3 have 4 S at 2.16 to 2.28 Å [GeS₄ tetrahedron, angles 96 to 117°]. S1 has 1 Ge at 2.18 Å, 1 Zn at 2.34 Å (Ge–S–Zn 107°) and 3 Cs (1 at 3.51, 1 at 3.59 and 1 at 4.10 Å). S2 and S7 have 2 Ge at 2.23 to 2.28 Å (84 to 101° apart) and 3 Cs at 3.61 to 4.03 Å. S3 and S6 have 2 Ge at 2.22 to 2.27 Å (84 to 100° apart) and 2 Cs at 3.66 to 3.87 Å. S4 and S5 have 1 Ge at 2.16 Å, 1 Zn at 2.34 to 2.35 Å (Ge–S–Zn 102 to 103°) and 3 Cs at 3.46 to 4.02 Å. S8 has 1 Ge at 2.18 Å, 1 Zn at 2.32 Å (Ge–S–Zn 108°) and 1 Cs at 3.45 Å. The shortest Ge–Ge distance is 3.03 Å and Zn–Ge 3.50 Å.", "DFT ends in this structure both from the starting structure and from a learned potential's guess.", "Formation energy: −0.856 eV per atom, from bcc Cs (space group Im-3m), hcp Zn (space group P6_3/mmc), Ge (space group Fd-3m) and orthorhombic S₈ (space group Fddd).", "Magnetism: no moments survive from a start with parallel spins.", "Band gap (r²SCAN+D4): 2.50 eV, indirect, from a point near k = (0.5, 0, −0.72) to Γ. The least direct gap is 2.53 eV, at Γ. Here k is in the reciprocal axes of the conventional cell."]}, "run_times": {"this_calculation": ["The learned potential PET-MAD, first guess at the structure, which DFT may not use (56 atoms): 15 s on 4 vCPUs (Intel Xeon).", "r²SCAN+D4 single point, 3 runs (56 atoms): from 56 s (36 k-points) to 4.3 min (8 k-points, spin-polarised) on 16 vCPUs (Intel Xeon), summing to 6.3 min.", "r²SCAN+D4 relaxation, 3 runs (56 atoms): from 16 s (6 k-points, 2 steps) to 34 s (8 k-points, 7 steps) on 16 vCPUs, summing to 79 s.", "r²SCAN+D4 single point with band energies, 3 runs (56 atoms, 8 k-points): from 43 s (bands at 34 k-points) to 75 s (bands at 27 k-points) on 16 vCPUs (AMD EPYC), summing to 2.9 min.", "Together these used 2.8 vCPU-hours."]}}